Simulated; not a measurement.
{"formula": "BaCa2PdO5", "space_group": "Immm", "property": "Seebeck coefficient against doping and temperature", "of": {"carriers": "holes"}, "method": {"name": "Boltzmann equation at a constant relaxation time, on r²SCAN's bands with spin–orbit coupling", "program": "The DFT code and BoltzTraP2 26.3.1", "known_error": "In our tests on six undoped semimetals at 300 K, it had the wrong sign in four, and missed the measured coefficients by 9 to 177 μV/K. In later tests with the DFT code on ScAs and WSi₂, whose bands overlap by over 1 eV, it had the right signs, and missed their small coefficients by up to 7 μV/K. In our tests on 18 doped crystals with gaps under 1 eV in r²SCAN, it missed 76 measured coefficients by 24 μV/K in the median, and nine in ten by under 100."}, "notes": ["BoltzTraP2 interpolated the bands from 437 k-points that symmetry leaves distinct, and misses further points near the edges by about 1 meV.", "Each mass is that of one parabolic band with as many holes and the same conductivity or Seebeck coefficient. Those are of the holes alone, and count the undoped crystal's own among them.", "While one sign of carrier conducts, the coefficient depends on how the relaxation time changes with energy, and not on its length. The second set of values has scattering in proportion to the density of states, which in doped crystals missed measurements by more, nearly always falling short, and sometimes had the wrong sign. Among undoped semimetals it had the measured sign in CoSi, NbP, NbAs, TaAs and ScAs, but on r²SCAN's bands not in Fe₂VAl.", "Doping only moves the Fermi level in the static crystal's bands, which is crude at 10²¹ per cm³. Phonon drag and polarons are left out, and whether the crystal can be so doped or so heated isn't calculated."], "caution": "Some of these results are doubtful; see the notes after them.", "values": {"net_doping_per_cm3": [1e+18, 1e+19, 1e+20, 1e+21], "seebeck_coefficient_microvolt_per_K": {"300 K": [-91, -83, -3, 63], "600 K": [-136, -134, -112, 72], "900 K": [-134, -133, -128, -7]}, "seebeck_coefficient_with_scattering_by_density_of_states_microvolt_per_K": {"300 K": [-80, -83, -102, 25], "600 K": [-111, -112, -114, -61], "900 K": [-152, -152, -154, -145]}, "seebeck_coefficient_by_axis_microvolt_per_K": {"a": {"300 K": [-112, -106, -34, 69], "600 K": [-156, -154, -138, 70], "900 K": [-148, -147, -144, -28]}, "b": {"300 K": [138, 145, 166, 48], "600 K": [160, 160, 161, 82], "900 K": [164, 163, 160, 110]}, "c": {"300 K": [-109, -112, -137, 70], "600 K": [-90, -91, -100, 64], "900 K": [-41, -41, -40, 75]}}, "conductivity_over_relaxation_time_1e18_per_ohm_m_s": {"300 K": [5.0, 4.8, 4.2, 14], "600 K": [14, 14, 12, 13], "900 K": [25, 25, 23, 17]}, "conductivity_over_relaxation_time_by_axis_1e18_per_ohm_m_s": {"a": {"300 K": [13, 13, 10, 30], "600 K": [38, 37, 31, 31], "900 K": [72, 71, 65, 43]}, "b": {"300 K": [1.3, 1.3, 2.2, 12], "600 K": [2.4, 2.4, 3.0, 9.2], "900 K": [3.1, 3.1, 3.4, 7.3]}, "c": {"300 K": [0.66, 0.63, 0.41, 0.18], "600 K": [0.92, 0.91, 0.78, 0.4], "900 K": [1.1, 1.1, 1.0, 0.8]}}, "undoped_seebeck_coefficient_microvolt_per_K": {"300 K": -92, "600 K": -136, "900 K": -134}, "undoped_seebeck_coefficient_with_scattering_by_density_of_states_microvolt_per_K": {"300 K": -79, "600 K": -111, "900 K": -152}, "undoped_seebeck_coefficient_by_axis_microvolt_per_K": {"a": {"300 K": -113, "600 K": -156, "900 K": -148}, "b": {"300 K": 137, "600 K": 160, "900 K": 164}, "c": {"300 K": -109, "600 K": -90, "900 K": -41}}, "undoped_conductivity_over_relaxation_time_1e18_per_ohm_m_s": {"300 K": 5.0, "600 K": 14, "900 K": 25}, "undoped_conductivity_over_relaxation_time_by_axis_1e18_per_ohm_m_s": {"a": {"300 K": 13, "600 K": 38, "900 K": 72}, "b": {"300 K": 1.3, "600 K": 2.4, "900 K": 3.1}, "c": {"300 K": 0.67, "600 K": 0.92, "900 K": 1.1}}, "undoped_carriers_of_each_sign_per_cm3": {"300 K": 5e+19, "600 K": 1.5e+20, "900 K": 3e+20}, "fermi_level_below_the_valence_band_top_eV": {"300 K": [-0.03, -0.03, -0.01, 0.1], "600 K": [-0.05, -0.05, -0.03, 0.08], "900 K": [-0.07, -0.07, -0.06, 0.05]}, "conductivity_mass_in_electron_masses": {"300 K": [1.8, 1.8, 1.8, 2.1], "600 K": [2.1, 2.1, 2.1, 2.4], "900 K": [2.6, 2.6, 2.6, 2.9]}, "seebeck_mass_in_electron_masses": {"300 K": [3.1, 3.1, 3.0, 2.2], "600 K": [2.5, 2.5, 2.5, 2.3], "900 K": [2.5, 2.5, 2.5, 2.5]}, "highest_power_factor_over_relaxation_time_1e10_W_per_m_K2_s": {"300 K": 6.6, "600 K": 7.1}, "doping_at_that_power_factor_per_cm3": {"300 K": 6e+20, "600 K": 1e+21}, "seebeck_coefficient_at_that_power_factor_microvolt_per_K": {"300 K": 85, "600 K": 72}, "overlap_of_these_bands_eV": 0.03}, "structure": {"cell": {"a": 3.893, "b": 5.786, "c": 11.12}, "sites": [["Ba", "2a", 0, 0, 0], ["Ca", "4j", 0.5, 0, 0.2891], ["Pd", "2c", 0.5, 0.5, 0], ["O", "2d", 0.5, 0, 0.5], ["O", "8l", 0, 0.2345, 0.3646]], "relaxed_in": "r²SCAN", "starting_structure": "a calculated one, made by putting other elements into a structure from the Materials Project or the Crystallography Open Database and relaxing it with the learned potential PET-OMat"}, "ground_state": {"method": "r²SCAN", "program": "dft", "energy_above_hull_meV_per_atom": 37, "magnetic_order": "none"}, "notes_on_the_results": {"notes": ["The undoped crystal's own electrons and holes change the coefficient by 10 μV/K or more up to 10²⁰ per cm³ at 300 K, up to 10²¹ at 600 K and up to 10²¹ at 900 K, and the second set's often at heavier doping and lower temperature too. Those values, of which some even have their sign reversed, hang on the overlap, and on giving electrons and holes the same relaxation time. r²SCAN can close a real gap. HSE06 gives these bands a gap of 1.29 eV.", "The bands have an overlap of 0.03 eV, against a gap or overlap of under 0.05 eV without spin–orbit coupling. A narrow gap or an overlap can change much with the method, and these results with it.", "Within 0.3 eV of their top, the valence bands have maxima at the zone-boundary point k = (0.5, 0, 0.5) (one valley) and at a point near k = (0.48, 0, 0) (2 valleys, 0.24 eV lower). Here k is in the reciprocal axes of the conventional cell. Valleys with a barrier of under 15 meV between them count as one.", "If the real crystal has a gap, even HSE06 may leave it too narrow or closed, since the structure was relaxed without one, which can move the bonds that set it.", "The undoped values hang on the overlap, and the coefficient above all on the assumption that electrons and holes have the same relaxation time.", "The values without an axis are for grains of all orientations side by side. It can conduct under 5% as well along b and along c as it does at best, so the coefficient there is of little use, and a few carriers of the other sign can set it.", "The highest power factor is sought among the dopings of 10¹⁷ to 10²¹ per cm³ that give the coefficient the carriers' own sign, and leave the Fermi level within 0.5 eV of the overlap. At 600 K it is still rising at one of those limits. At 900 K there is no such doping. At 300 and 600 K its coefficient is under 100 μV/K in size, so the carriers' own conduction of heat would leave a poor thermoelectric.", "The remaining notes are on the crystal's structure and ground state.", "The ground state's bands, in r²SCAN, touch or overlap only slightly, and that functional can close a real gap."]}, "run_times": {"this_property": ["r²SCAN+SOC single point with band energies, 3 runs (9 atoms, 432 k-points): from 36 s (bands at 65 k-points) to 49 s (bands at 249 k-points) on 16 vCPUs (Intel Xeon), summing to 2.0 min.", "BoltzTraP2, band interpolation and Boltzmann transport (9 atoms, 8 bands, 437 irreducible k-points): 6 s on 4 vCPUs (Intel Xeon).", "BoltzTraP2, band interpolation and search for valleys (9 atoms, 8 bands, 437 irreducible k-points): 4 s on 4 vCPUs (Intel Xeon).", "Together these used 33 vCPU-minutes."]}}